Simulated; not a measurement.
{"formula": "RhSe2", "space_group": "Pa-3", "property": "the band gap in the modified Becke–Johnson potential, a semilocal stand-in for a hybrid", "method": {"name": "the mBJ potential, starting from the crystal as relaxed in r²SCAN", "program": "VASP 6.6.1", "run_in": "mBJ", "in_general": "Tran and Blaha's potential (2009) is made for gaps. It is self-consistent on the ground state's structure and magnetic order, without spin–orbit coupling. In our tests against measured gaps, it erred by 0.2 eV without bias for 29 common s–p semiconductors, where r²SCAN was 0.55 too low. mBJ averaged 0.7 too low for wide-gap insulators, 0.4 for empty d shells and 1.3 for copper(I). Open d shells can be far off. VASP gives the potential and its levels, and our own scripts find the band edges.", "caveats": ["The authors of mBJ fitted its two parameters to the measured band gaps of 23 solids, and this crystal may have been among them."]}, "values": {"band_gap_in_mBJ_in_eV": 0, "excess_of_the_least_direct_gap_over_the_band_gap_in_mBJ_in_eV": null}, "structure": {"cell": {"a": 6.049}, "sites": [["Rh", "4a", 0, 0, 0], ["Se", "8c", 0.3778, 0.3778, 0.3778]], "relaxed_in": "r²SCAN", "starting_structure": "a calculated one from the Materials Project"}, "notes_on_the_results": {"notes": ["Band gap in mBJ, by VASP, on the structure that r²SCAN gave: none, so it is a metal. It was run without spin, as the ground state has no moments, so a gap that needs moments, as a Mott insulator's does, would be missed.", "The potential's strength c, which follows from the cell's mean of |∇ρ|/ρ, is 1.24. Becke and Johnson's own potential has c = 1.", "Band gap in r²SCAN itself, by our DFT code in the ground state: none, so it is a metal."]}, "run_times": {"this_calculation": ["VASP, mBJ ground state and band-edge search (12 atoms, 5×5×5 k-mesh): 96 s on 16 vCPUs (Intel Xeon)."]}}